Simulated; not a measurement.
{"material": "a (111) superlattice of perovskite SrTiO₃ and LaAlO₃, with 3 and 1 planes of cations in turn, stress-free", "wanted": "its permittivity, soft modes and gap, as a capacitor's dielectric", "series": ["a (111) superlattice of perovskite SrTiO₃ and another oxide, with 3 and 1 planes of cations in turn, stress-free: that oxide changes", "a (hkl) superlattice of perovskite SrTiO₃ and LaAlO₃, with 3 and 1 planes of cations in turn, stress-free: the layers' plane changes", "a (111) superlattice of perovskite SrTiO₃ and LaAlO₃, stress-free: the number of planes of each changes"], "method": "Plane-wave PAW DFT in VASP 6.6.1 (a patched build, r10), at 0 K and without spin, in a neutral periodic cell, Sr₆La₂Ti₆Al₂O₂₄. It has a cutoff of 600 eV, mostly the GW potentials, a correction for Pulay stress, and 8 k-points, moved a quarter of a step off Γ. The learned potential PET-MAD searched for distortions from 34 shaken starts, and PBEsol relaxed its lowest 3 minima and went on from the lowest. Each functional relaxed the atoms and the lattice itself, and went on downhill wherever a vibration at Γ was unstable, alone or with a strain, whose stiffness was taken from the learned potential. So only distortions with this cell's period were tried. Force constants are by central differences: along all 117 directions in PBEsol, and along the soft and polar ones (20 in r²SCAN+rVV10 and 20 in the LDA) in the others, with PBEsol's between the rest. Optical permittivities and Born charges are by perturbation theory, which VASP doesn't have for meta-GGAs. So each permittivity that is labelled r²SCAN+rVV10 has that functional's structure and forces, but PBEsol's optical part and Born charges on that structure. For fields of 1 MV/cm, the atoms are relaxed at fixed strain under the field's forces on their zero-field Born charges, with the symmetry that the field leaves. Gaps are on a finer mesh through Γ. A hybrid's is for the r²SCAN+rVV10 structure, as PBEsol's gap there plus the hybrid's change from it on a coarse mesh. The dielectric-dependent hybrid is PBE0 with its share of exact exchange set to 1 over PBEsol's mean optical permittivity there.", "definitions": "Permittivities are relative and at fixed strain, for one domain with classical ions at 0 K, and have no part from moving walls, hopping defects or carriers. a, b and c are the conventional axes of the ideal perovskite structure, as this cell deforms them. Where it shears them, values along a, b and c are along the three perpendicular directions that lie nearest to them. A mean is a third of the trace. A numerical range is for every force constant being 0.1 eV/Å² stiffer or softer, and a permittivity is given as over a value where a direction that carries a dipole is too flat to resolve. The permittivity between two fields is the change in electric displacement over the change in field, each applied to the relaxed cell. An axis's soft mode is the lowest transverse vibration that gives at least a tenth of the ions' permittivity along it, or else the one that gives most. Where several give about a tenth, a slight change in the forces can change which that is. A negative frequency is an imaginary one. A polar distortion is one that allows a polarisation which the ions on their ideal sites wouldn't, and may be only a dopant's off-centring. Shifts are from the nearest ideal sites, less the anions' mean shift. Their polarisation has no part from the electrons, and includes that of the atoms that move around a dopant or vacancy, which isn't ferroelectricity. Space groups hold within 0.012 Å, and coordinations are Hoppe's effective ones. A cell's framework is the bonds of the cations on Ti's sites, up to 1.3 times each one's mean length. The cell counts as its phase while it keeps most of the ideal framework's bonds, gains few others, and keeps roughly its shape, so it may be tilted, distorted, or rebuilt around a dopant.", "known_errors": ["Against measurements, where the first method is judged by marks that were set beforehand. In these checks alone, a cell with any polar distortion counts as having a 1/ε of 0, since none of the measured crystals is ferroelectric.", "1/ε of titanates and KTaO₃ at room temperature, in r²SCAN+rVV10, PBEsol and the LDA: 5 values are off by a mean 46%, 61% and 32%, or with signs −43%, −61% and −12% (mark 20%). That misses. Scored again afterwards, with each polar cell's own permittivity: 5 values are off by a mean 36%, 42% and 32%, or with signs −33%, −41% and −12%.", "1/ε of rutile, titanates and BaZrO₃ under 50 K, in r²SCAN+rVV10, PBEsol and the LDA: 6 values are off by a mean 32%, 49% and 31%, or with signs −27%, −49% and −2.7% (mark 20%). That misses.", "1/ε between undoped oxides or their axes, in r²SCAN+rVV10, PBEsol and the LDA: 20 changes are off by 23%, 24% and 26% of their mean size (mark 50%); the sign is right in 20, 20 and 20 of 20 (mark 80%). That passes. Scored again afterwards, with each polar cell's own permittivity: 20 changes are off by 24%, 26% and 26% of their mean size; the sign is right in 20, 19 and 20 of 20.", "Whether a crystal, alloy or strained film is ferroelectric when cold, in r²SCAN+rVV10, PBEsol and the LDA: it's right in 17, 15 and 17 of 19 (mark 80%). That passes.", "SrTiO₃'s permittivity between ±1 MV/cm at room temperature, from a fit that is probably extrapolated, and which of two directions in rutile a field lowers more, in r²SCAN+rVV10, PBEsol and the LDA: 1 value is off by 39%, 54% and 17%, or with signs 39%, 54% and 17% (mark 30%); the sign is right in 1, 1 and 1 of 1 (mark 100%). That misses.", "Undoped oxides' soft modes at room temperature, in r²SCAN+rVV10, PBEsol and the LDA: 11 values are off by a mean 17%, 27% and 15%, or with signs −14%, −27% and −9% (mark 15%). That misses.", "Undoped oxides' lattice constants at room temperature, in r²SCAN+rVV10, PBEsol and the LDA: 12 values are off by a mean 0.2%, 0.3% and 1.2%, or with signs −0.2%, −0.3% and −1.2% (mark 0.5%). That passes.", "Undoped oxides' optical permittivity, which for the first method is PBEsol's on its structure, in r²SCAN+rVV10, PBEsol and the LDA: 7 values are off by a mean 15%, 16% and 15%, or with signs 15%, 16% and 15% (mark 10%). That misses.", "Undoped oxides' gaps, mostly optical ones, in HSE06, the dielectric-dependent hybrid, r²SCAN+rVV10, PBEsol and the LDA: 18 values are off by a mean 8%, 6%, 29%, 42% and 40%, or with signs −2.6%, 3.0%, −29%, −42% and −40% (mark 10%); 11 changes are off by 38%, 20%, 38%, 48% and 43% of their mean size (mark 50%); the sign is right in 10, 11, 10, 9 and 10 of 11 (mark 80%). That passes.", "No superlattice has a check against measurements.", "Undoped SrTiO₃ is slightly ferroelectric here in r²SCAN+rVV10 and PBEsol, but not in the LDA, so a change that undoes this can raise its permittivity. The real crystal isn't polar even when cold, because of its ions' quantum motion, which is left out here.", "A ferroelectric cell's permittivity is that of one frozen domain. So a dopant or strain that makes it more polar can lower it here, and yet raise it at room temperature, by bringing the Curie point nearer. No such permittivity has a check against measurements.", "A finer k-mesh moved a soft mode's force constant by up to 0.1 eV/Å² in rutile, anatase and SrTiO₃, which is about 3% of a permittivity of 100, and 30% of one of 1,000. Equivalent axes can differ by as much. Four cases were repeated whole on finer meshes, which moved their gaps by under 1%.", "In the first 63 repeats in Quantum ESPRESSO, with other potentials, PBEsol's 1/ε differed by a median 3%. Soft crystals differed more: KTaO₃'s permittivity was about 330 here and 2,500 there, and BaO's 109 and 75.", "The learned potential slightly favours polar forms. Of the first 135 cells that were searched again from another seed, two ended lower, by 1 and 4 meV per formula unit. "], "doubts": ["Some of these results are doubtful; see the notes after them."], "static_permittivity_normal_to_the_layers": {"r²SCAN+rVV10": 70.4, "PBEsol": 79.3, "LDA": 64.6}, "static_permittivity_along_a_b_c": {"r²SCAN+rVV10": [66.8, 62.8, 69.3], "PBEsol": [72.0, 68.7, 76.7], "LDA": [56.6, 57.9, 70.8]}, "mean_static_permittivity": {"r²SCAN+rVV10": 66.3, "PBEsol": 72.4, "LDA": 61.7}, "principal_static_permittivities": {"r²SCAN+rVV10": [61.8, 64.0, 73.2], "PBEsol": [64.9, 69.9, 82.6], "LDA": [54.9, 58.2, 72.2]}, "optical_permittivity_along_a_b_c": {"PBEsol on the r²SCAN+rVV10 structure": [5.69, 5.66, 5.68], "PBEsol": [5.69, 5.63, 5.67], "LDA": [5.72, 5.64, 5.67]}, "normal to the layers": {"static_permittivity's_numerical_range": {"r²SCAN+rVV10": [65.5, "no upper bound"], "PBEsol": [72.5, "no upper bound"], "LDA": [59.8, "no upper bound"]}, "permittivity_between_fields_of_±1_MV_per_cm": {"r²SCAN+rVV10": 70.0, "PBEsol": 79.2, "LDA": 64.1}, "polarisation_gained_in_each_field_uC_per_cm2": {"r²SCAN+rVV10": [6.55, 5.66], "PBEsol": [7.25, 6.59], "LDA": [5.63, 5.55]}, "energy_stored_in_each_field_J_per_cm3": {"r²SCAN+rVV10": [3.33, 2.75], "PBEsol": [3.66, 3.22], "LDA": [2.82, 2.76]}}, "soft_mode_along_a_b_c_per_cm": {"r²SCAN+rVV10": [167, 144, 156], "PBEsol": [164, 94, 133], "LDA": [176, 159, 37]}, "its_share_of_the_ions'_permittivity": {"r²SCAN+rVV10": [0.24, 0.16, 0.11], "PBEsol": [0.25, 0.11, 0.11], "LDA": [0.32, 0.26, 0.16]}, "the_cell's_lowest_and_highest_optical_vibration_per_cm": {"PBEsol": [36, 812]}, "gap_eV": {"r²SCAN+rVV10": 2.82, "PBEsol": 2.46, "LDA": 2.46, "HSE06": 3.97, "dielectric-dependent hybrid": 4.03}, "dielectric-dependent_hybrid's_share_of_exact_exchange": 0.176, "space_group": {"r²SCAN+rVV10": "P1, with a polar distortion", "PBEsol": "P1, with a polar distortion", "LDA": "P1, with a polar distortion"}, "a_b_c_A": {"r²SCAN+rVV10": [3.872, 3.862, 3.865], "PBEsol": [3.874, 3.854, 3.857], "LDA": [3.847, 3.817, 3.817]}, "angles_deg": {"r²SCAN+rVV10": [90.0, 90.1, 90.0], "PBEsol": [90.0, 90.1, 90.1], "LDA": [89.9, 90.0, 90.0]}, "volume_per_formula_unit_A3": {"r²SCAN+rVV10": 57.8, "PBEsol": 57.57, "LDA": 56.04}, "mean_polar_shift_of_Ti_along_a_b_c_A": {"r²SCAN+rVV10": [-0.022, -0.024, -0.022], "PBEsol": [-0.023, -0.027, -0.024], "LDA": [-0.017, -0.022, -0.015]}, "polarisation_of_the_ions'_shifts_by_formal_charges_uC_per_cm2": {"r²SCAN+rVV10": 4.9, "PBEsol": 5.6, "LDA": 3.9}, "mean_angle_at_the_anions_that_join_octahedra_deg": {"r²SCAN+rVV10": 171.4, "PBEsol": 169.4, "LDA": 170.0}, "what_explains_them_in_r²SCAN+rVV10": {"by_element": {"Sr": {"mean_bond_A": 2.723, "shortest_bond_A": 2.585, "coordination": 11.5, "largest_shift_A": 0.05, "mean_PBEsol_born_charge_along_a_b_c_e": [2.59, 2.55, 2.56]}, "La": {"mean_bond_A": 2.676, "shortest_bond_A": 2.541, "coordination": 11.1, "largest_shift_A": 0.01, "mean_PBEsol_born_charge_along_a_b_c_e": [4.41, 4.33, 4.37]}, "Ti": {"mean_bond_A": 1.946, "shortest_bond_A": 1.907, "coordination": 6.0, "largest_shift_A": 0.09, "mean_PBEsol_born_charge_along_a_b_c_e": [6.38, 6.37, 6.41]}, "Al": {"mean_bond_A": 1.91, "shortest_bond_A": 1.907, "coordination": 6.0, "largest_shift_A": 0.01, "mean_PBEsol_born_charge_along_a_b_c_e": [3.99, 3.98, 3.97]}, "O": {"largest_shift_A": 0.2, "mean_PBEsol_born_charge_along_a_b_c_e": [-2.94, -2.92, -2.94]}}, "framework's_bonds": {"ideal": 48, "lost": 0, "new": 0}, "valence_edge": {"over_the_mean_potential_at_the_oxygen_cores_eV": 122.09, "elements'_shares": {"O": 0.97}}, "conduction_edge": {"over_the_mean_potential_at_the_oxygen_cores_eV": 124.91, "elements'_shares": {"Ti": 0.89, "O": 0.07}}}, "changes": {"from": "perovskite SrTiO₃, stress-free", "1000 over the mean static permittivity": {"r²SCAN+rVV10": 13.6, "PBEsol": 10.7, "LDA": 14.7, "methods_agree_on_the_sign": "yes"}, "the gap, in eV": {"r²SCAN+rVV10": 0.44, "PBEsol": 0.34, "LDA": 0.48, "HSE06": 0.48, "dielectric-dependent hybrid": 0.61, "methods_agree_on_the_sign": "yes"}}, "r²SCAN+rVV10_structure": {"cell_A": [[3.873, -3.863, -0.002], [3.868, 3.862, 7.728], [-3.875, -3.861, 7.731]], "fractional_positions": {"Sr": "0.4998 0.9986 0.5006; 0.4998 0.2460 0.7508; 0.9998 0.9986 0.0006; 0.9998 0.2460 0.2508; 0.0003 0.4991 0.5005; 0.5003 0.4991 0.0005", "La": "0.0005 0.7499 0.7499; 0.5005 0.7499 0.2499", "Ti": "0.0001 0.1159 0.6285; 0.0001 0.3699 0.8769; 0.5001 0.1159 0.1285; 0.5001 0.3699 0.3769; 0.5003 0.6297 0.6232; 0.0003 0.6297 0.1232", "Al": "0.5000 0.8757 0.8746; 0.0000 0.8757 0.3746", "O": "0.0225 0.9896 0.5066; 0.2409 0.9988 0.7644; 0.9773 0.2558 0.7444; 0.7395 0.9971 0.7432; 0.5225 0.9896 0.0066; 0.2395 0.9971 0.2432; 0.7409 0.9988 0.2644; 0.4773 0.2558 0.2444; 0.2589 0.2490 0.5074; 0.7602 0.2475 0.4866; 0.5242 0.4995 0.5029; 0.2358 0.5082 0.7402; 0.7432 0.5102 0.7632; 0.4675 0.7580 0.7462; 0.2602 0.2475 0.9866; 0.0242 0.4995 0.0029; 0.2432 0.5102 0.2632; 0.9675 0.7580 0.2462; 0.2618 0.7500 0.4796; 0.7589 0.2490 0.0074; 0.7358 0.5082 0.2402; 0.7673 0.7514 0.5102; 0.2673 0.7514 0.0102; 0.7618 0.7500 0.9796"}}, "notes_on_the_results": {"doubts": ["In r²SCAN+rVV10, PBEsol and the LDA a vibration that carries a dipole is so soft that the static permittivity normal to the layers is uncertain by more than 20%.", "In r²SCAN+rVV10, PBEsol and the LDA the cell is polar, so its permittivity may be a frozen ferroelectric's, and far from that at room temperature."]}, "run_times": ["a search with the learned potential PET-MAD, 3 runs (20 to 40 atoms): 97 to 343 s each on 16 vCPUs (AMD EPYC).", "PBEsol relaxation in VASP, 5 runs (40 atoms): 308 to 1,284 s each on 32 vCPUs (AMD EPYC, Intel Xeon).", "PBEsol forces on displaced atoms in VASP, 7 runs (40 atoms): 1,320 to 2,120 s each on 32 vCPUs (AMD EPYC, Intel Xeon).", "r²SCAN+rVV10 relaxation in VASP, 3 runs (40 atoms): 847 to 2,117 s each on 32 vCPUs (AMD EPYC, Intel Xeon).", "PBEsol permittivity and Born charges by perturbation theory in VASP, 2 runs (40 atoms): 1,981 to 3,132 s each on 32 vCPUs (AMD EPYC).", "r²SCAN+rVV10 forces on displaced atoms in VASP, 7 runs (40 atoms): 682 to 1,625 s each on 32 vCPUs (AMD EPYC, Intel Xeon).", "r²SCAN+rVV10 relaxation under constant forces in VASP, 4 runs (40 atoms): 800 to 1,670 s each on 32 vCPUs (AMD EPYC, Intel Xeon).", "r²SCAN+rVV10 levels on a fine mesh in VASP (40 atoms): 830 s on 32 vCPUs (AMD EPYC).", "PBEsol relaxation under constant forces in VASP, 2 runs (40 atoms): 318 to 715 s each on 32 vCPUs (AMD EPYC, Intel Xeon).", "PBEsol levels on a fine mesh in VASP, 2 runs (40 atoms): 331 to 739 s each on 32 vCPUs (AMD EPYC, Intel Xeon).", "LDA relaxation in VASP (40 atoms): 441 s on 32 vCPUs (Intel Xeon).", "LDA forces on displaced atoms in VASP, 4 runs (40 atoms): 214 to 1,210 s each on 32 vCPUs (AMD EPYC).", "LDA permittivity and Born charges by perturbation theory in VASP (40 atoms): 1,939 s on 32 vCPUs (AMD EPYC).", "LDA relaxation under constant forces in VASP, 2 runs (40 atoms): 292 to 396 s each on 32 vCPUs (AMD EPYC, Intel Xeon).", "LDA levels on a fine mesh in VASP (40 atoms): 280 s on 32 vCPUs (Intel Xeon).", "HSE06 single point in VASP, 3 runs (20 to 40 atoms): 255 to 1,596 s each on 32 vCPUs (AMD EPYC, Intel Xeon).", "dielectric-dependent hybrid single point in VASP (40 atoms): 796 s on 32 vCPUs (AMD EPYC).", "PBEsol relaxation in VASP, 6 runs (20 atoms): 97 to 380 s each on 16 vCPUs (AMD EPYC, Intel Xeon).", "PBEsol forces on displaced atoms in VASP, 4 runs (20 atoms): 868 to 1,289 s each on 16 vCPUs (AMD EPYC, Intel Xeon).", "r²SCAN+rVV10 relaxation in VASP, 3 runs (20 atoms): 293 to 1,237 s each on 16 vCPUs (AMD EPYC).", "PBEsol permittivity and Born charges by perturbation theory in VASP, 2 runs (20 atoms): 805 to 1,308 s each on 16 vCPUs (AMD EPYC).", "r²SCAN+rVV10 forces on displaced atoms in VASP, 5 runs (20 atoms): 537 to 840 s each on 16 vCPUs (AMD EPYC).", "LDA relaxation in VASP, 2 runs (20 atoms): 229 to 856 s each on 16 vCPUs (AMD EPYC).", "LDA forces on displaced atoms in VASP, 3 runs (20 atoms): 135 to 360 s each on 16 vCPUs (AMD EPYC).", "PBEsol levels on a fine mesh in VASP, 2 runs (20 atoms): 130 to 176 s each on 16 vCPUs (AMD EPYC)."]}